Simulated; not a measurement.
{"material": "AlN with Sc on 8.33% of the cation sites, as a (0001) film at +2% biaxial strain", "wanted": "its permittivity, stiffness and piezoelectric constants", "series": ["AlN with 4 Sc on cation sites, in a cell of 48 formula units, as a film: the strain changes", "AlN with 4 X on cation sites, in a cell of 48 formula units, as a film at +2% strain: the element X changes", "AlN with n Sc on cation sites, in a cell of 48 formula units, as a film at +2% strain: the number n changes"], "method": "Plane-wave PAW DFT in our DFT code, at 0 K, in a neutral periodic cell of 48 formula units, Al44Sc4N48, with a smooth cutoff centred at 570 eV (510 in HSE06). Structures were searched with the learned potential PET-MAD, and relaxed on the forces of r²SCAN+rVV10. The cations are in one fixed quasi-random arrangement. The film is a bulk cell with no surfaces, whose plane is held at this strain from the same composition's stress-free wurtzite phase (positive is tensile). Its height is free. Values in r²SCAN, PBEsol and LDA are each relaxed again in that functional, on its own lattice. Gaps are between the last filled and the first empty level on four k-points that include Γ, after a search for lower electronic states, and HSE06's are on the r²SCAN+rVV10 structures. Optical permittivities and Born charges are by perturbation theory, on k-points that our DFT code refines. The ions' harmonic response, the stiffness and the Berry phases are by finite differences on the k-point (¼, ¼, ¼).", "definitions": "Permittivities are relative and at fixed strain, stiffnesses are at fixed field, and piezoelectric constants are the proper ones. All are those of one domain, with no part from moving walls, hopping defects or a change of phase. Axis 3 is c, from a cation to the anion that it bonds along c, and the tensors are averaged about it. d33f = e33/C33 and e31f = e31 − e33·C13/C33 are a clamped film's, kt² = e33²/(e33² + ε₀·ε33·C33), and the sound speed is the longitudinal one at open circuit. Stiffnesses are the slopes of the stress in the strained state, and C13 is that of σ3. The effective polar frequency is that at which one vibration with all the Born charges' strength would give the ions' part of the permittivity. The shifts are means along axis 3, for a field or a strain along it, and linearity is tested only there. Coordinations are Hoppe's effective ones.", "known_errors": ["Mean errors of r²SCAN+rVV10 against measurements at room temperature, with marks that were set beforehand: undoped wurtzites' stiffness, 5% on 15 values (mark 10%); undoped wurtzites' piezoelectric constants, 17% on 6 values (mark 20%); undoped wurtzites' static permittivity, 8% on 5 values (mark 15%); AlScN's stiffness, 5% on 14 values (mark 10%) and 8% on 6 changes with doping (mark 50%); AlScN's piezoelectric constants e, 10% on 11 values (mark 20%) and 22% on 2 changes with doping (mark 50%); AlScN's piezoelectric constants d, 13% on 7 values (mark 30%); d33 in wurtzite alloys other than AlScN, 57% on 4 values (mark 30%), which misses; their gain in d33, 37% on 6 changes with doping (mark 50%); AlN alloys' coupling, 36% on 7 values (mark 30%) and 65% on 2 changes with doping (mark 50%), which misses; AlN alloys' sound speed, 6% on 5 values (mark 7%) and 20% on 3 changes with doping (mark 50%); AlN alloys' static permittivity, 19% on 8 values (mark 20%); wurtzites' optical permittivity, 12% on 11 values (mark 10%) and 37% on 5 changes with doping (mark 50%), which misses.", "For AlN and its alloys alone, the sizes were off by these amounts: static permittivity −35 to +15% (9 values); constants e −13 to +24% (14 values); constants d −22 to +28% (9 values); coupling −4 to +94% (7 values); stiffness −16 to +14% (19 values); optical permittivity −6 to −3% (3 values).", "Most alloys' measured values are films' or resonators', and laboratories differ by up to about half, so that error may not all be the method's. Strained films, GaN's piezoelectric constants and hosts other than AlN, GaN and ZnO weren't checked against measurements.", "Against denser k-meshes, in three alloys, the semilocal permittivities, stiffnesses and e33 moved by 0.2% at most, and the shears' e by under 2%.", "In 8 polar cells VASP, along our DFT code's patterns of shifts, differed on average by 12.6% in the ions' part of ε33, 1.2% in e33 and 0.3% in C33.", "In 12 nitride alloys, the standard deviation between two or three quasi-random arrangements was 0 to 8% in e33, 1 to 12% in d33f and 0 to 5% in ε33."], "phases": {"wurtzite": {"static_permittivity_33": {"r²SCAN+rVV10": 10.63, "r²SCAN": 10.63, "PBEsol": 11.46, "LDA": 11.19}, "static_permittivity_11": {"r²SCAN+rVV10": 8.53, "r²SCAN": 8.56, "PBEsol": 9.05, "LDA": 8.83}, "optical_permittivity_33": {"r²SCAN+rVV10": 4.63, "r²SCAN": 4.61, "PBEsol": 5.06, "LDA": 4.96}, "optical_permittivity_11": {"r²SCAN+rVV10": 4.44, "r²SCAN": 4.43, "PBEsol": 4.82, "LDA": 4.73}, "e33_C_per_m2": {"r²SCAN+rVV10": 2.22, "r²SCAN": 2.16, "PBEsol": 2.35, "LDA": 2.44}, "e31_C_per_m2": {"r²SCAN+rVV10": -0.54, "r²SCAN": -0.51, "PBEsol": -0.59, "LDA": -0.62}, "e15_C_per_m2": {"r²SCAN+rVV10": -0.16, "r²SCAN": -0.15, "PBEsol": -0.19, "LDA": -0.21}, "d33f_pm_per_V": {"r²SCAN+rVV10": 8.12, "r²SCAN": 7.84, "PBEsol": 9.56, "LDA": 9.56}, "e31f_C_per_m2": {"r²SCAN+rVV10": -1.47, "r²SCAN": -1.39, "PBEsol": -1.67, "LDA": -1.77}, "thickness_coupling_kt2_percent": {"r²SCAN+rVV10": 16.1, "r²SCAN": 15.3, "PBEsol": 18.2, "LDA": 19.1}, "C33_GPa": {"r²SCAN+rVV10": 274, "r²SCAN": 276, "PBEsol": 246, "LDA": 255}, "C11_GPa": {"r²SCAN+rVV10": 347, "r²SCAN": 345, "PBEsol": 323, "LDA": 339}, "C12_GPa": {"r²SCAN+rVV10": 119, "r²SCAN": 116, "PBEsol": 117, "LDA": 125}, "C13_GPa": {"r²SCAN+rVV10": 114, "r²SCAN": 112, "PBEsol": 114, "LDA": 120}, "C44_GPa": {"r²SCAN+rVV10": 125, "r²SCAN": 125, "PBEsol": 115, "LDA": 120}, "sound_speed_along_c_km_per_s": {"r²SCAN+rVV10": 10.06, "r²SCAN": 10.06, "PBEsol": 9.68, "LDA": 9.79}, "gap_eV": {"r²SCAN+rVV10": 4.31, "r²SCAN": 4.33, "PBEsol": 3.61, "LDA": 3.78, "HSE06": 5.06}, "lattice_constants_A": {"r²SCAN+rVV10": [3.205, 4.912], "r²SCAN": [3.208, 4.922], "PBEsol": [3.213, 4.91], "LDA": [3.188, 4.868]}, "what_explains_them_in_r²SCAN+rVV10": {"c_over_a": 1.533, "mean_u": 0.3911, "least_and_most_buckling_of_a_column_A": [0.43, 0.56], "volume_per_cation_site_A3": 21.84, "density_g_per_cm3": 3.23, "by_element": {"Al": {"coordination": 4.0, "bond_A": 1.912, "bader_charge_e": 2.5, "born_charge_11_33_e": [2.56, 2.74], "shift_against_N_pm_per_MV_per_cm": 0.24, "shift_against_N_pm_per_percent_of_strain": 1.13}, "Sc": {"coordination": 4.0, "bond_A": 2.079, "bader_charge_e": 1.9, "born_charge_11_33_e": [2.91, 3.24], "shift_against_N_pm_per_MV_per_cm": 0.42, "shift_against_N_pm_per_percent_of_strain": 2.59}, "N": {"coordination": 3.9, "bond_A": 1.92, "bader_charge_e": -2.45, "born_charge_11_33_e": [-2.59, -2.78]}}, "mean_stress_in_the_plane_GPa": 8.1, "effective_polar_frequency_11_33_per_cm": [630, 558], "ions'_part_of_the_permittivity_33": {"linear": 6.0, "between fields of ±1 MV/cm": 6.0}, "with_the_ions_clamped": {"e33_C_per_m2": -0.35, "C33_GPa": 406}, "ions'_part_of_e33_C_per_m2": {"linear": 2.57, "between strains of ±0.5%": 2.57}}}}, "changes": {"from": "AlN with Sc on 8.33% of the cation sites, as a (0001) film at 0% biaxial strain", "the wurtzite phase's static permittivity along c": {"r²SCAN+rVV10": 0.65, "r²SCAN": 0.62, "PBEsol": 0.79, "LDA": 0.78, "methods_agree_on_the_sign": "yes"}, "the wurtzite phase's e33, in C/m²": {"r²SCAN+rVV10": 0.47, "r²SCAN": 0.47, "PBEsol": 0.52, "LDA": 0.54, "methods_agree_on_the_sign": "yes"}, "the wurtzite phase's d33 with its plane clamped, in pm/V": {"r²SCAN+rVV10": 2.82, "r²SCAN": 2.72, "PBEsol": 3.52, "LDA": 3.51, "methods_agree_on_the_sign": "yes"}, "the wurtzite phase's thickness coupling kt², in %": {"r²SCAN+rVV10": 6.6, "r²SCAN": 6.4, "PBEsol": 7.8, "LDA": 8.0, "methods_agree_on_the_sign": "yes"}, "the wurtzite phase's C33, in GPa": {"r²SCAN+rVV10": -56, "r²SCAN": -55, "PBEsol": -57, "LDA": -60, "methods_agree_on_the_sign": "yes"}}, "r²SCAN+rVV10_structure_of_the_wurtzite_phase": {"cell_A": [[9.614, 0.0, 0.0], [0.0, 11.101, 0.0], [0.0, 0.0, 9.824]], "fractional_positions": {"Al": "0.9995 0.0016 0.0003; 0.1656 0.2501 0.9995; 0.0007 0.1664 0.2512; 0.1598 0.4148 0.2482; 0.9957 0.9997 0.5017; 0.1621 0.2513 0.5015; 0.9997 0.1670 0.7504; 0.1637 0.4180 0.7528; 0.9990 0.5005 0.0002; 0.1651 0.7496 0.0002; 0.0022 0.6670 0.2514; 0.1607 0.9155 0.2478; 0.9953 0.4986 0.5018; 0.1613 0.7526 0.5018; 0.0002 0.6662 0.7502; 0.1646 0.9170 0.7538; 0.3326 0.0002 0.0035; 0.5003 0.2481 0.0024; 0.3310 0.1709 0.2487; 0.5048 0.4103 0.2518; 0.5044 0.2455 0.4991; 0.3319 0.1628 0.7527; 0.3326 0.5006 0.0063; 0.4964 0.7523 0.9971; 0.3301 0.6748 0.2495; 0.5023 0.9184 0.2486; 0.5043 0.7521 0.5039; 0.3294 0.6695 0.7514; 0.5003 0.9175 0.7526; 0.6680 0.0001 0.0002; 0.8341 0.2490 0.0008; 0.6687 0.1646 0.2502; 0.8353 0.4121 0.2509; 0.6720 0.9983 0.5013; 0.8334 0.2489 0.5005; 0.6684 0.1622 0.7510; 0.8372 0.4161 0.7516; 0.6681 0.4956 0.0002; 0.8385 0.7527 0.9991; 0.8369 0.9195 0.2508; 0.6752 0.5004 0.5022; 0.8343 0.7506 0.5027; 0.6706 0.6692 0.7535; 0.8350 0.9172 0.7513", "Sc": "0.3321 0.9995 0.4891; 0.4995 0.4155 0.7416; 0.3294 0.5027 0.4829; 0.6672 0.6671 0.2395", "N": "0.9999 0.0032 0.1930; 0.1646 0.2504 0.1922; 0.9989 0.1647 0.4458; 0.1483 0.4107 0.4394; 0.0000 0.0011 0.6961; 0.1668 0.2506 0.6967; 0.0000 0.1670 0.9437; 0.1667 0.4173 0.9482; 0.9974 0.5011 0.1932; 0.1643 0.7499 0.1927; 0.9987 0.6643 0.4463; 0.1492 0.9119 0.4397; 0.9998 0.4997 0.6960; 0.1640 0.7526 0.6961; 0.0006 0.6659 0.9432; 0.1659 0.9168 0.9484; 0.3313 0.0017 0.2026; 0.5007 0.2460 0.1957; 0.3314 0.1820 0.4405; 0.5164 0.4105 0.4495; 0.3311 0.9972 0.7022; 0.5003 0.2334 0.6917; 0.3327 0.1663 0.9475; 0.4978 0.4157 0.9544; 0.3335 0.5007 0.2075; 0.4871 0.7582 0.1878; 0.3329 0.6862 0.4419; 0.5163 0.9121 0.4410; 0.3193 0.5075 0.6946; 0.5005 0.7501 0.6996; 0.3315 0.6662 0.9460; 0.5000 0.9189 0.9462; 0.6689 0.9996 0.1931; 0.8352 0.2473 0.1949; 0.6698 0.1631 0.4439; 0.8343 0.4143 0.4445; 0.6688 0.9972 0.6958; 0.8328 0.2495 0.6949; 0.6674 0.1664 0.9452; 0.8348 0.4148 0.9447; 0.6689 0.4853 0.1920; 0.8483 0.7581 0.1911; 0.6684 0.6660 0.4523; 0.8342 0.9157 0.4451; 0.6815 0.5068 0.6956; 0.8356 0.7522 0.6974; 0.6678 0.6668 0.9526; 0.8342 0.9181 0.9441"}}, "run_times": ["one phase's search with PET-MAD, and its r²SCAN+rVV10 relaxations in our DFT code (96 atoms): 147 s on 4 vCPUs (AMD EPYC).", "one phase's search with PET-MAD, and its r²SCAN+rVV10 relaxations in our DFT code (96 atoms): 113 s on 8 vCPUs (AMD EPYC).", "one phase's r²SCAN+rVV10 relaxations in our DFT code as a clamped film, with starts and steps from PET-MAD (96 atoms): 151 s on 4 vCPUs (AMD EPYC).", "r²SCAN+rVV10 relaxations and responses to fields and strains, for 1 phase, in our DFT code (96 atoms): 726 s on 8 vCPUs (AMD EPYC).", "the phases relaxed again in r²SCAN, in our DFT code, with steps from PET-MAD (96 atoms): 76 s on 4 vCPUs (AMD EPYC).", "r²SCAN relaxations and responses to fields and strains, for 1 phase, in our DFT code (96 atoms): 500 s on 8 vCPUs (AMD EPYC).", "the phases relaxed again in PBEsol, in our DFT code, with steps from PET-MAD (96 atoms): 46 s on 4 vCPUs (AMD EPYC).", "PBEsol relaxations and responses to fields and strains, for 1 phase, in our DFT code (96 atoms): 292 s on 8 vCPUs (AMD EPYC).", "the phases relaxed again in LDA, in our DFT code, with steps from PET-MAD (96 atoms): 47 s on 4 vCPUs (AMD EPYC).", "LDA relaxations and responses to fields and strains, for 1 phase, in our DFT code (96 atoms): 265 s on 8 vCPUs (AMD EPYC).", "HSE06 single points in our DFT code, with a search for lower electronic states (96 atoms): 10 s on one H200."]}